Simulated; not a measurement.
{"formula": "Tl3TaS4", "space_group": "I-43m", "property": "relaxed structure and formation energy", "method": {"name": "r²SCAN+rVV10", "program": "our DFT code", "known_error": "On compounds with a large volume per atom in our tests, it missed measured formation enthalpies by 0.06 eV per atom and volumes by 1.7% on average. Its competing phases and elements may have used any of our builds. Put on one zero, their energies agreed within 0.13 meV per atom in nine of ten, but about one magnetic run in fifty ended in another state."}, "notes": ["The values with spin–orbit coupling rest on a further run, with no atom moved. All the others leave it out. In our tests on six compounds, our DFT code and VASP differed by 0.01 eV per atom on average in the coupling's effect on the formation energy.", "The hull is built from a list of measured and predicted phases of these elements, in the same method. Most of those were relaxed by a learned potential and then loosely by DFT, which in a few left the potential's cell as it was.", "In our tests the cohesive energies of 22 transition metals missed by 0.4 eV per atom on average, and a compound carries its elements' errors in proportion.", "Without spin–orbit coupling, which lowers free atoms of Tl, Pb, Bi and Po, the cohesive energy is too high.", "The formation energy is relative to hcp Tl, bcc Ta and orthorhombic S₈.", "The gap in r²SCAN+rVV10 is typically 20 to 30% too narrow, by our tests.", "With spin–orbit coupling a gap in r²SCAN+rVV10 is usually too narrow, so it needn't be nearer the real one than the gap without."], "caution": "Some of these results are doubtful; see the notes after them.", "values": {"formation_energy_eV_per_atom": -0.79, "energy_above_hull_meV_per_atom": 0, "cohesive_energy_eV_per_atom": 4.25, "band_gap_eV": 2.81, "gap_is_direct": false, "least_direct_gap_eV": 2.82, "density_g_per_cm3": 6.84, "volume_Å3_per_atom": 28.01, "magnetic_order": "none", "formation_energy_with_spin_orbit_eV_per_atom": -0.731, "band_gap_with_spin_orbit_eV": 2.25, "least_direct_gap_with_spin_orbit_eV": 2.5, "dimensions_of_bonding": 3, "is_polar": false, "nearest_neighbours_Å": {"Ta–S": 2.28, "Tl–S": 3.12}, "neighbours": {"Tl": "4 S at 3.12 Å [TlS₄, with angles of 73 and 130°]", "Ta": "4 S at 2.28 Å [TaS₄ tetrahedron]", "S": "1 Ta at 2.28 Å and 3 Tl at 3.12 Å"}, "shortest_distances_of_other_pairs_Å": {"Tl–Tl": 3.83, "Tl–Ta": 3.83}, "lowest_mixture_of_other_formulas": [{"formula": "TlTaS3", "space_group": "Pnma", "share_of_atoms": 0.625, "formation_energy_eV_per_atom": -0.959, "structure_is_from": "the Materials Project"}, {"formula": "Tl2S", "space_group": "P3", "share_of_atoms": 0.375, "formation_energy_eV_per_atom": -0.418, "structure_is_from": "the Materials Project"}], "energy_above_that_mixture_meV_per_atom": -34}, "measured": ["Measured at an unlisted temperature: a = 7.670 Å (Crevecoeur, Acta Crystallographica 17, 757, 1964; COD 2310548). The relaxed volume is 0.7% smaller. In the measured cell, the relaxed fractional coordinates put every atom within 0.11 Å of its measured place. One Ta atom's 4 nearest S in the measured crystal lie at a mean of 2.39 Å, and in the relaxed one the same atoms lie at a mean of 2.28 Å. Either the calculation or the measurement may be at fault, since published coordinates are often much less sure than the cell.", "Measured: band gap 2.7 eV (optical absorption edge).", "Measured: band gap 2.6 eV.", "Measured: optical gap 2.6 eV (optical transmittance edge).", "Measured: volume 28.20 Å³/atom (diffraction)."], "structure": {"cell": {"a": 7.652}, "sites": [["Tl", "6b", 0, 0.5, 0.5], ["Ta", "2a", 0, 0, 0], ["S", "8c", 0.1718, 0.1718, 0.1718]], "relaxed_in": "r²SCAN+rVV10", "before_relaxation": {"source": "a measured one from the Crystallography Open Database", "space_group": "I-43m", "cell": {"a": 7.67}, "sites": [["Tl", "6b", 0, 0.5, 0.5], ["Ta", "2a", 0, 0, 0], ["S", "8c", 0.18, 0.18, 0.18]]}}, "notes_on_the_results": {"notes": ["A learned potential took the relaxation's first steps, and DFT finished it. Its relaxation looked for no distortion of lower symmetry, except any that an order of spins or orbitals brings. A separate calculation of its harmonic phonons, in the same method, gave an imaginary mode. That may mean that the crystal would distort at 0 K. These values are for the structure as given.", "Through its 4 S, Tl shares edges with 2 Ta, and corners with 8 Tl (Tl–S–Tl 120°). Through its 4 S, Ta shares edges with 6 Tl.", "Another structure of this formula, one built by analogy with a form of Tl₃SbS₄, in space group P-1, lies 1 meV per atom below the crystal, which counts as a tie, and has nearly the same volume.", "The relaxed crystal is itself among the listed phases, one from the Materials Project, and the Materials Project or the COD lists a sample in its space group.", "No moments survive from a start with parallel spins.", "The band gap is indirect, from N to H. The least direct gap lies at N."]}, "run_times": {"relaxation_and_ground_state": ["Our DFT code, r²SCAN+rVV10 single point, 2 runs (8 atoms): 4 s (3×3×3 k-mesh) and 10 s (4×4×4 k-mesh, spin-polarised) on 4 vCPUs (AMD EPYC).", "Our DFT code, r²SCAN+rVV10 relaxation, 2 runs (8 atoms): 11 s (4×4×4 k-mesh, 5 steps) and 11 s (6×6×6 k-mesh, 2 steps) on 4 vCPUs (AMD EPYC).", "Our DFT code, r²SCAN+rVV10 single point with band energies, 3 runs (8 atoms, 4×4×4 k-mesh): from 6 s (bands at 9 k-points) to 18 s (bands at 32 k-points) on 4 vCPUs, summing to 41 s.", "Our DFT code, r²SCAN+rVV10+SOC single point with band energies (8 atoms, 3×3×3 k-mesh, bands at 8 k-points): 10 s on 4 vCPUs (AMD EPYC).", "Our DFT code, r²SCAN+rVV10+SOC single point with band energies (8 atoms, 3×3×3 k-mesh, with a search for the band edges over many further k-points): 5 s on 16 vCPUs (AMD EPYC).", "Together these used 7.1 vCPU-minutes."]}}